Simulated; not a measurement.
{"material": "amorphous Hf₇₉Zr₁₄Ta₇ oxide", "family": "amorphous high-κ oxides", "design": {"base": "Hf", "second": "Zr", "second_percent": 14, "third": "Ta", "third_percent": 7, "fourth": null, "fourth_percent": 0, "nitrogen": 0}, "nominal_atomic_percent": {"Hf": 26.03, "O": 67.05, "Ta": 2.31, "Zr": 4.61}, "method": "One cell of this glass, which learned potentials quenched from the melt and DFT then relaxed. One cell's values scatter about the glass's. Springs kept the hot anions from pairing. So fast a quench leaves more disorder than a real glass has, and the composition may really crystallise or unmix. VASP then calculated the cells in r²SCAN+rVV10 at one k-point, without spin. A cell counts as relaxed if no force is over 0.15 eV/Å. A learned potential proposes how the ions follow a strain or a field, and directions in which it slides are pinned. That can leave one cell's modulus a fifth too high. The moduli are Voigt's averages, an upper bound. Neighbours are counted within 1.32 times the cation's usual distance to its three nearest anions, and their means are over the cations. The mean bond length averages each kind of bond's median. The formation energy is from the elements' crystals and molecules, whose runs had their own cutoff and k-meshes, with no correction. The electrons' responses are plain r²SCAN's. The spectrum is of independent electrons on a finer mesh, with the empty bands raised by HSE06's shift. Tauc's line is fitted where α is 30,000 to 200,000 per cm, and no gap is given where it ends well below the cells' lowest transitions. The index is at 633 nm, from ε∞ in a finite field, with that spectrum's dispersion.", "check_against_measurements": {"summary": "Against measurements on dense films and bulk glasses of oxides and oxynitrides, this method's mean error, and its root-mean-square error in a change, were: density 1% low and 5% (45 cases); Young's modulus 18% low and 21% (29 cases); index 1% high and 3% (34 cases); dielectric constant κ 3% low and 37% (76 cases); Tauc gap 13% low and 23% (31 cases, and 1 with no value). Over amorphous materials of all sorts, they were 1% high and 2% for 50 bond lengths, and 1% high and 13% for 53 coordination numbers. No formation energy or thermal conductivity was compared.", "properties": {"density": {"bar": "met", "least_change_taken_as_resolved": "12%"}, "Young's modulus": {"bar": "missed, with an error in a change of 21% (23% among films), against a bar of 11% and 64% for predicting no change", "least_change_taken_as_resolved": "26%"}, "refractive index": {"bar": "missed, with an error in a change of 4.1% among films, against a bar of 3.5% and 19% for predicting no change", "least_change_taken_as_resolved": "7%"}, "dielectric constant κ": {"bar": "missed, with an error in a change of 37% (45% among films), against a bar of 15% and 90% for predicting no change", "least_change_taken_as_resolved": "57%"}, "Tauc gap": {"bar": "missed, with an error in a change of 23%, against a bar of 9% and 39% for predicting no change", "least_change_taken_as_resolved": "26%"}, "mean bond length": {"bar": "missed, with an error in a change of 2.7% among films, against a bar of 2% and 22% for predicting no change", "least_change_taken_as_resolved": "4%"}, "mean coordination number": {"bar": "missed, with an error in a change of 13% (15% among films), against a bar of 10% and 69% for predicting no change", "least_change_taken_as_resolved": "17%"}}}, "atoms_in_the_cell": {"Hf": 26, "O": 67, "Ta": 2, "Zr": 5}, "density_g_per_cm3": 8.758, "youngs_modulus_gpa": 146.339, "mean_coordination": 6.455, "mean_bond_length_angstrom": 2.105, "formation_energy_ev_per_atom": -3.672, "bulk_modulus_gpa": 132.217, "shear_modulus_gpa": 55.62, "failures": [], "structure_from_the_learned_potential": {"cubic_cell_side_angstrom": 10.821, "positions_angstrom": {"Hf": [[4.794, 1.697, 3.037], [5.105, 1.561, 6.248], [2.887, 4.093, 1.017], [6.295, 4.481, 1.147], [10.726, 7.317, 8.673], [10.466, 3.469, 2.53], [8.324, 7.048, 6.422], [4.712, 2.553, 9.355], [1.822, 9.93, 8.987], [5.763, 9.013, 2.145], [3.269, 5.664, 8.919], [7.006, 9.88, 5.266], [7.078, 0.3, 8.674], [5.205, 8.501, 7.909], [0.797, 5.011, 6.381], [9.742, 0.857, 10.507], [7.288, 4.235, 8.155], [2.22, 3.408, 4.286], [1.693, 2.224, 8.094], [7.849, 1.253, 1.959], [0.359, 8.887, 0.889], [8.087, 6.743, 2.63], [3.329, 7.683, 0.617], [0.55, 6.375, 3.224], [3.924, 0.191, 0.379], [2.378, 8.065, 6.249]], "O": [[6.758, 9.1, 9.15], [1.151, 6.943, 5.071], [6.445, 2.701, 2.18], [1.496, 7.416, 1.761], [7.716, 0.814, 10.724], [9.786, 5.433, 2.309], [4.554, 5.267, 1.077], [4.235, 7.117, 6.55], [2.974, 3.669, 9.559], [3.408, 1.667, 4.776], [10.403, 5.788, 9.912], [5.718, 0.536, 4.55], [0.665, 4.077, 8.277], [4.23, 7.809, 2.364], [0.809, 9.907, 2.713], [0.244, 10.272, 10.236], [10.068, 6.115, 7.059], [9.396, 2.445, 1.061], [7.317, 8.215, 1.229], [6.895, 8.377, 3.73], [4.826, 9.183, 0.305], [0.793, 8.797, 7.347], [5.323, 0.68, 9.74], [1.378, 2.954, 6.213], [0.249, 2.07, 9.602], [6.787, 5.596, 6.186], [7.63, 6.25, 8.515], [2.889, 4.906, 5.534], [1.827, 6.367, 7.699], [9.536, 10.556, 1.604], [4.463, 7.191, 9.425], [9.051, 8.904, 5.253], [7.637, 5.884, 0.644], [6.345, 2.207, 7.878], [3.374, 0.374, 2.433], [3.694, 2.091, 7.526], [4.856, 4.629, 7.88], [10.808, 10.73, 4.958], [6.67, 8.27, 6.486], [0.76, 3.726, 0.717], [9.64, 8.088, 10.506], [0.217, 4.491, 4.487], [8.761, 2.843, 3.503], [5.733, 3.326, 5.244], [2.417, 9.588, 0.439], [3.741, 3.417, 2.909], [4.102, 2.326, 0.635], [2.743, 0.817, 9.592], [9.167, 8.425, 7.868], [0.899, 0.429, 7.613], [1.008, 2.092, 3.29], [6.162, 3.809, 10.006], [5.614, 10.519, 7.075], [1.753, 4.812, 2.673], [8.734, 3.591, 9.376], [5.91, 0.239, 1.909], [9.123, 0.3, 8.675], [9.888, 8.028, 2.754], [8.062, 0.157, 6.552], [2.738, 9.54, 5.02], [3.34, 9.209, 7.84], [8.399, 3.685, 6.558], [8.702, 6.136, 4.608], [6.81, 5.247, 3.08], [8.169, 0.045, 3.661], [2.515, 5.849, 10.722], [1.396, 8.035, 9.836]], "Ta": [[10.483, 3.95, 9.933], [9.801, 9.842, 3.568]], "Zr": [[7.799, 4.157, 4.748], [7.801, 7.56, 10.131], [9.935, 10.207, 6.952], [1.964, 0.182, 3.973], [4.844, 5.187, 5.994]]}}, "structure_relaxed_by_dft": {"cubic_cell_side_angstrom": 10.738, "positions_angstrom": {"Hf": [[4.759, 1.758, 3.012], [5.04, 1.533, 6.178], [2.808, 4.078, 0.965], [6.137, 4.511, 1.15], [10.629, 7.212, 8.621], [10.42, 3.445, 2.449], [8.286, 7.007, 6.325], [4.64, 2.46, 9.276], [1.826, 9.859, 8.947], [5.799, 9.018, 2.228], [3.326, 5.606, 8.774], [6.948, 9.814, 5.272], [7.06, 0.314, 8.617], [5.205, 8.416, 7.877], [0.766, 4.967, 6.347], [9.691, 0.829, 10.454], [7.11, 4.247, 8.017], [2.184, 3.391, 4.249], [1.659, 2.244, 8.067], [7.776, 1.29, 1.933], [0.48, 8.719, 0.871], [8.003, 6.701, 2.624], [3.477, 7.479, 0.739], [0.48, 6.317, 3.245], [3.943, 0.13, 0.415], [2.372, 7.994, 6.228]], "O": [[6.743, 9.053, 9.09], [1.109, 6.88, 5.078], [6.391, 2.76, 2.171], [1.584, 7.28, 1.818], [7.653, 0.843, 10.63], [9.681, 5.365, 2.238], [4.431, 5.43, 1.147], [4.215, 7.036, 6.518], [2.938, 3.63, 9.412], [3.372, 1.687, 4.728], [10.121, 5.741, 9.884], [5.608, 0.445, 4.487], [0.571, 4.069, 8.246], [4.297, 7.781, 2.519], [0.813, 9.819, 2.663], [0.407, 10.285, 10.353], [9.943, 6.024, 7.017], [9.304, 2.578, 0.904], [7.347, 8.226, 1.269], [6.895, 8.224, 3.766], [4.907, 9.03, 0.393], [0.79, 8.723, 7.318], [5.296, 0.606, 9.669], [1.377, 2.96, 6.182], [0.189, 2.055, 9.5], [6.79, 5.53, 6.069], [7.483, 6.231, 8.441], [2.858, 4.908, 5.452], [1.807, 6.313, 7.656], [9.462, 10.678, 1.677], [4.532, 7.083, 9.373], [9.002, 8.848, 5.231], [7.488, 5.87, 0.661], [6.257, 2.182, 7.822], [3.349, 0.391, 2.414], [3.637, 2.009, 7.456], [4.843, 4.573, 7.639], [10.711, 10.693, 4.894], [6.62, 8.181, 6.442], [0.795, 3.663, 0.65], [9.594, 8.109, 10.435], [0.172, 4.434, 4.447], [8.729, 2.721, 3.404], [5.699, 3.236, 5.099], [2.529, 9.392, 0.436], [3.72, 3.482, 2.881], [4.071, 2.34, 0.65], [2.754, 0.84, 9.567], [9.098, 8.326, 7.814], [0.907, 0.426, 7.576], [1.013, 2.058, 3.229], [5.965, 3.882, 9.913], [5.583, 10.422, 7.01], [1.656, 4.735, 2.633], [8.534, 3.536, 9.222], [5.848, 0.32, 1.848], [9.11, 0.148, 8.668], [9.839, 7.974, 2.714], [8.014, 0.199, 6.528], [2.72, 9.48, 5.017], [3.333, 9.106, 7.828], [8.29, 3.576, 6.472], [8.748, 6.086, 4.53], [6.697, 5.232, 3.108], [8.009, 10.721, 3.609], [2.495, 5.787, 10.556], [1.352, 7.968, 9.766]], "Ta": [[10.242, 3.892, 9.881], [9.718, 9.795, 3.512]], "Zr": [[7.803, 4.074, 4.667], [7.756, 7.525, 10.066], [9.89, 10.118, 6.899], [1.95, 0.184, 3.925], [4.836, 5.189, 5.734]]}}, "run_times": ["melt and quench on the learned potential PET-MAD-S 1.6 (with VASP's single points, to correct its pressure), 6 runs (97 to 101 atoms): 7,517 to 10,479 s each on 4 vCPUs (AMD EPYC).", "r²SCAN+rVV10 relaxation in VASP, 6 runs (97 to 101 atoms): 245 to 722 s each on 16 vCPUs (AMD EPYC, Intel Xeon).", "r²SCAN response to a field in VASP, 4 runs (97 to 100 atoms): 1,256 to 1,735 s each on 16 vCPUs (AMD EPYC, Intel Xeon).", "r²SCAN+rVV10 force constants in VASP, 4 runs (97 to 100 atoms): 619 to 984 s each on 16 vCPUs (AMD EPYC, Intel Xeon).", "r²SCAN+rVV10 elastic constants in VASP, 6 runs (97 to 101 atoms): 954 to 3,969 s each on 16 vCPUs (AMD EPYC).", "HSE06 levels in VASP, 4 runs (97 to 100 atoms): 184 to 336 s each on 16 vCPUs (AMD EPYC, Intel Xeon).", "r²SCAN optical spectrum in VASP, 4 runs (97 to 100 atoms): 634 to 1,009 s each on 16 vCPUs (AMD EPYC, Intel Xeon)."]}